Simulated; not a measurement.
{"formula": "Hf2Sb2S7", "space_group": "Imm2", "property": "second-order optical susceptibility", "method": {"name": "r²SCAN perturbation theory to third order, for the electrons at low frequency with the ions held, on the structure from r²SCAN+rVV10", "program": "The DFT code, with our own scripts for the figures over directions", "known_error": "In our tests on CdTe, ZnGeP₂, GaAs and ZnO, whose gaps in r²SCAN are under 1.5 eV, the largest entries were 1.2, 1.2, 1.35 and 3.2 times those measured with infrared light (ZnO's by Zu et al., arXiv:2304.14532), and a smaller entry was far rougher."}, "notes": ["The response has local fields but no excitons, and keeps r²SCAN's own gap, which is about 1.3 eV on its k-mesh, though a mesh can miss the band edges.", "d is half of χ⁽²⁾, in Voigt's notation with x, y and z along a, b and c. Symmetry, and Kleinman's at low frequency, gives the entries that aren't listed, and all change sign in the inverted crystal.", "A powder's d is Kurtz and Perry's root mean square over orientations, which ignores phase matching. The largest d is a size, without its sign.", "A direction in square brackets is a lattice vector's.", "The values leave out spin–orbit coupling.", "The remaining notes are on the crystal's structure and ground state.", "The gap in r²SCAN+rVV10 is typically 20 to 30% too narrow, by our tests."], "caution": "Some of these results are doubtful; see the notes after them.", "values": {"powder_d_pm_per_V": 21.3, "largest_d_with_pump_and_harmonic_polarised_alike_pm_per_V": 29.3, "light_polarised_for_that_d": "along [012]", "d_pm_per_V": {"d33": -27.9, "d31": 25.6, "d32": -17.1}, "refractive_indices_for_light_polarised": {"along a": 2.858, "along b": 3.326, "along c": 2.418}, "miller_ratio_pm_per_V": 0.054}, "structure": {"cell": {"a": 3.657, "b": 13.549, "c": 11.287}, "sites": [["Hf", "2a", 0, 0, 0], ["Hf", "2b", 0, 0.5, 0.2073], ["Sb", "4d", 0, 0.2152, 0.4946], ["S", "2a", 0, 0, 0.5453], ["S", "4d", 0, 0.1114, 0.8259], ["S", "4d", 0, 0.3078, 0.1411], ["S", "4d", 0, 0.3897, 0.5859]], "relaxed_in": "r²SCAN+rVV10", "starting_structure": "a calculated one from the Alexandria database"}, "ground_state": {"method": "r²SCAN+rVV10", "program": "dft", "energy_above_hull_meV_per_atom": 116, "magnetic_order": "none"}, "notes_on_the_results": {"notes": ["Miller's ratio is the powder's d over the cube of the mean linear susceptibility. The run bounds its own numerical error at 0.01 pm/V in an entry of d.", "A vibration at Γ is imaginary, at 50i cm⁻¹, so in r²SCAN+rVV10 the crystal would distort, unless zero-point motion or heat holds it. The values are for the structure as it stands.", "The remaining notes are on the crystal's structure and ground state.", "The crystal's relaxation moved far from the starting structure."]}, "run_times": {"this_property": ["r²SCAN DFPT Raman tensors and χ⁽²⁾ with their ground state (11 atoms, 48 k-points, 192-point k-mesh for the density and further k-points of its own for the field's response): 8.6 min on 16 vCPUs (Intel Xeon)."]}}